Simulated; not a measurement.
{"step": "Ta(CH3O)3N* → Ta(CH3O)2N* + CH3O*", "face": "ε-TaN(10-11)", "about": "Part of a network of reactions for the thermal atomic layer deposition of TaN on itself. The slab was cut from the crystal at rev-vdW-DF2's lattice (a = 5.210, c = 2.913 Å), and is 9.2 Å thick, with its lowest 58% of atoms held and N outermost. In rev-vdW-DF2 it had the lowest surface energy of 12 endings with the film's own formula, of 4 low-index faces that aren't polar, each in its smallest cell. In rev-vdW-DF2's tests of this slab with Cl, CO and an adatom, a finer k-mesh than the energies' moved an energy of adsorption by up to 0.02 eV (0.7%), a wider cell (where the site was the same) by 0.006 eV (0.3%), and more held layers by 0.03 eV (1.1%), where the percentages are of those energies' mean size. Vibrations are taken on a rigid slab, so by the reduced mass the stretch of a bond to one of its N, other than H's, can be a quarter or more too low. The film is taken to be this form of the crystal, though it may grow in another, or be amorphous.", "method": "Plane-wave PAW DFT in our DFT code. rev-vdW-DF2 made the structures and vibrations, from starts that learned potentials proposed, and r²SCAN+rVV10, optB88-vdW and RPBE are single points on those structures. optB88-vdW is close kin to rev-vdW-DF2, so their agreement shows little, and RPBE has no dispersion, so it binds large fragments too weakly. A star marks what is adsorbed. Each fragment is alone in its cell on a clean face, where a film that grows is crowded and rough. Energies are electronic, with no zero-point energy unless they say so. The slab is Ta48N48, with its lowest 56 atoms held, in a cell of 1.12 nm² by 27.5 Å, with a dipole correction. Its k-mesh is 2×2 shifted for structures and 3×3 shifted for energies, which are extrapolated from a Gaussian smearing of 0.2 eV. Each energy had a search for lower electronic states. rev-vdW-DF2's also tested for a magnet, and the other methods have spin only where it found one. Wavenumbers are with the slab held still, so by the reduced mass the stretch of a bond to one of its atoms is too low, by up to about half where that atom is much the lighter. Reactants and products are each at their lowest found, and apart, from runs that aren't among those timed here. Atoms count as bonded within 1.22 times the sum of their covalent radii plus 0.1 Å, and hollows of different stacking aren't told apart.", "search": "The learned potential PET-MAD began 18 scans and 40 guesses with the bonds half made, and refined the lowest, which it also tried at 24 other places. Another learned potential climbed from 32 copies of the lowest tops. DFT tried 3 of the lowest paths, and a lower one may exist. Moves between sites and conformers are taken to be faster than the step. One calculator jumped between all these structures, which is the likely cause of any warning on its trajectory's energy.", "known_errors": ["Against 15 barriers of small molecules on Ru, Rh, Ir and NiAl, derived from measurements (three are those of functionals that match molecular beams, one of them RPBE), the mean absolute error was 0.41 eV (46% of the mean size) in rev-vdW-DF2, 0.50 (55%) in r²SCAN+rVV10, 0.35 (39%) in optB88-vdW and 0.16 (18%) in RPBE. On average rev-vdW-DF2 put the 7 from the gas 0.56 eV (77%) too low, the 5 splittings on the surface 0.29 eV (31%) too low and the 3 recombinations 0.28 eV (22%) too high. In rev-vdW-DF2, 29 differences between them of over 0.2 eV (0.87 on average) were 58% off, and 86% had the right sign. So rev-vdW-DF2 missed our pass mark (0.2 eV and 25%, with differences under 50% off and 85% right in sign). RPBE met it. Trends between faces are barely tested. No measured case had a halogen, a precursor or a large ligand, or was on Mo or a silicide.", "In all 26 whole reactions that were checked against tabulated enthalpies (of metal halides, carbonyls and RuO₄), all four methods put the way from the gaseous precursor to the film too far uphill, by a mean 1.6 to 1.9 eV a molecule (47% to 57% of the mean size). Their spread doesn't show this error, and how it's shared among the steps is unknown.", "A random 162 steps were searched again on PET-MAD alone, about three times as hard and from another seed. In rev-vdW-DF2 its top was over 0.1 eV lower (about 14% of a typical barrier) in 24, and that much higher in 11. Only 10 of the lower ones were converged saddles that lead to the products, and those were at most 0.5 eV lower.", "As a test of the program alone, VASP made r²SCAN+rVV10 single points on the same structures for 1099 steps of smaller fragments without spin. Its barriers differed from our DFT code's by a mean 0.004 eV (0.6% of their mean size), and by at most 0.03."], "outcome": "The top is a saddle that was converged on DFT's forces, with a negative curvature along its mode. DFT relaxations from its two sides gave the structures before and after it. Those could stop at 0.05 eV/Å, so either may be a shelf and no true minimum.", "top_above_the_reactants_eV": {"rev-vdW-DF2": 0.45, "r²SCAN+rVV10": 0.47, "optB88-vdW": 0.48, "RPBE": 0.53, "range": "0.08 eV, 17% of their mean size (0.03 eV without RPBE)"}, "reaction_energy_eV": {"rev-vdW-DF2": -0.74, "r²SCAN+rVV10": -0.8, "optB88-vdW": -0.76, "RPBE": -0.7, "range": "0.10 eV, 13% of their mean size (0.06 eV without RPBE)", "signs": "agree"}, "rates": {"about": "By transition-state theory, at kT/h over the highest in free energy of the top and the two sides, with no tunnelling, diffusion or count of equivalent paths. Where two fragments meet, a constant is per site, and is to be multiplied by both coverages. The adsorbate's atoms vibrate harmonically on a rigid slab, with imaginary modes and those under 50 cm⁻¹ raised to that, which understates the entropy of what is loosely bound.", "°C": [200, 300, 400], "forward": {"rev-vdW-DF2_zero_point_change_to_the_top_eV": -0.03, "rev-vdW-DF2_prefactor_over_the_top_at_300_°C_per_s": "6.5e+11", "log10_rate_constant_per_s": {"rev-vdW-DF2": [7.4, 8.1, 8.7], "r²SCAN+rVV10": [7.1, 7.9, 8.5], "optB88-vdW": [7.0, 7.9, 8.4], "RPBE": [6.5, 7.4, 8.1], "range": [0.9, 0.7, 0.6], "range_without_RPBE": [0.4, 0.2, 0.3]}}, "backward": {"rev-vdW-DF2_zero_point_change_to_the_top_eV": -0.04, "rev-vdW-DF2_prefactor_over_the_top_at_300_°C_per_s": "3.0e+12", "log10_rate_constant_per_s": {"rev-vdW-DF2": [0.3, 2.4, 3.9], "r²SCAN+rVV10": [-0.6, 1.7, 3.3], "optB88-vdW": [-0.2, 2.0, 3.6], "RPBE": [-0.1, 2.1, 3.7], "range": [0.9, 0.7, 0.6], "range_without_RPBE": [0.9, 0.7, 0.6]}}}, "in_rev-vdW-DF2": {"apart": {"Ta(CH3O)3N*": "Ta to 2 N and 4 Ta; O to 1 Ta (×2); N to 2 Ta", "Ta(CH3O)2N*": "Ta to 1 N and 4 Ta; O to 1 Ta; N to 2 Ta", "CH3O*": "O to 2 Ta"}, "along_the_path": {"before": {"eV_against_the_top_on_the_structures_mesh": -0.46, "parting_Ta1–O11_Å": 2.07, "bonded": "Ta to 2 N and 4 Ta; O to 1 Ta (×2); N to 2 Ta"}, "top": {"eV_against_the_top_on_the_structures_mesh": 0.0, "parting_Ta1–O11_Å": 2.79, "bonded": "Ta to 2 N and 4 Ta; O to 1 Ta (×2); N to 2 Ta"}, "after": {"eV_against_the_top_on_the_structures_mesh": -1.04, "parting_Ta1–O11_Å": 4.4, "bonded": "Ta to 2 N and 4 Ta; O to 2 Ta; O to 1 Ta; N to 2 Ta"}}, "at_the_top": {"bonds_to_the_slab_Å": {"Ta1–N(s)": [2.03, 2.17], "Ta1–Ta(s)": [2.75, 3.25, 3.32, 3.36], "O11–Ta(s)": [2.05], "O16–Ta(s)": [2.09], "N17–Ta(s)": [2.06, 2.15]}, "own_bonds_Å": {"Ta1–O6": 1.91, "C2–O6": 1.41, "C7–O11": 1.4, "Ta1–O16": 2.13, "C12–O16": 1.44, "Ta1–N17": 1.99}, "bader_charge_e": -0.93, "bader_charges_e": {"Ta1": 2.4, "C2": 0.53, "O6": -1.14, "C7": 0.53, "O11": -1.16, "C12": 0.47, "O16": -1.19, "N17": -1.46}, "work_function_eV": {"clean": 4.28, "with_it": 3.45}, "d_band_centre_of_the_bonded_atoms_when_clean_eV": 0.92, "largest_move_of_a_slab_atom_Å": 0.15, "wavenumbers_cm-1": "89i 40 60 80 96 97 104 120 134 166 173 181 196 206 232 270 274 336 355 417 432 499 516 690 987 1025 1082 1097 1125 1133 1134 1145 1153 1347 1408 1412 1421 1429 1436 1440 1442 1443 2522 2903 2913 2934 2964 2968 2979 3006 3024", "structure_Å": "Ta1 0.00 0.00 1.11; C2 -1.52 -0.33 3.85; H3 -1.21 0.09 4.82; H4 -2.36 0.26 3.46; H5 -1.85 -1.37 4.01; O6 -0.43 -0.30 2.95; C7 1.49 3.61 1.91; H8 2.42 4.16 1.55; H9 0.63 4.31 1.89; H10 1.74 3.33 2.95; O11 1.28 2.48 1.12; C12 2.79 0.39 2.68; H13 3.34 1.32 2.46; H14 2.07 0.54 3.49; H15 3.51 -0.39 2.97; O16 2.10 -0.05 1.50; N17 -1.55 1.12 0.55; Ta(s) -1.35 0.02 -1.28; Ta(s) 0.59 2.64 -0.80; Ta(s) 0.64 -2.62 -0.89; N(s) 0.73 0.56 -0.85; Ta(s) 2.84 -0.06 -0.46; N(s) -0.84 -1.57 0.14; Ta(s) -2.49 2.62 -0.48"}}, "run_times": ["a search for a fragment's poses with the learned potential PET-MAD (113 atoms): 1,703 s on 16 vCPUs (Intel Xeon).", "a search for a step's saddles with the learned potential PET-MAD (113 atoms): 1,100 s on 16 vCPUs (Intel Xeon).", "rev-vdW-DF2 search for a saddle and its ends in our DFT code, with the learned potential PET-MAD choosing the steps (113 atoms): 3,701 s on 16 vCPUs (Intel Xeon).", "rev-vdW-DF2 relaxation of a slab in our DFT code (96 atoms): 72 s on 16 vCPUs (AMD EPYC).", "rev-vdW-DF2 single point on a slab in our DFT code, with a search for lower electronic states, 3 runs (96 to 113 atoms): 88 to 674 s each on 16 vCPUs (AMD EPYC, Intel Xeon).", "r²SCAN+rVV10 single point on a slab in our DFT code, with a search for lower electronic states, 2 runs (96 to 113 atoms): 280 to 454 s each on 16 vCPUs (AMD EPYC, Intel Xeon).", "optB88-vdW single point on a slab in our DFT code, with a search for lower electronic states, 2 runs (96 to 113 atoms): 127 to 150 s each on 16 vCPUs (Intel Xeon).", "RPBE single point on a slab in our DFT code, with a search for lower electronic states, 2 runs (96 to 113 atoms): 103 to 170 s each on 16 vCPUs (Intel Xeon).", "searches for saddles and their ends with a learned potential, and not DFT (113 atoms): 50 s on one shared H100.", "rev-vdW-DF2 force constants of an adsorbate by finite differences in our DFT code, 3 runs (113 atoms): 1,325 to 1,720 s each on 16 vCPUs (AMD EPYC, Intel Xeon)."]}